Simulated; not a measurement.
{"film": "amorphous In₂O₃", "defect": "two H in an oxygen vacancy", "series": "Pairs of H in oxygen vacancies in amorphous In₂O₃, from site to site", "method": "Plane-wave PAW DFT in our DFT code, at the one k-point (¼, ¼, ¼) and at the film's own fixed lattice. r²SCAN found the structures, with the middle of a smooth cutoff at 330 eV in the searches and then at 540 eV. HSE06, DD-PBE0 and HISS are single points at those structures, at 510 eV. DD-PBE0 has 1/ε∞ = 0.243 of exact exchange, by the film's calculated ε∞, and HISS is a double range-separated hybrid. An even number of electrons was relaxed without spin, and then tested for a lower magnetic state in r²SCAN, but in the hybrids only at saddles with a narrow gap. \"HSE06, relaxed\" is no single point, but has each structure converged again in HSE06. At each charge DFT relaxed starting structures about the site, and for a full shell that stayed there a learned potential proposed more. The lowest form at the site was taken, which needn't be the lowest in the cell. Where hops were searched, it then settled, step by step, into any lower minimum that it reaches with its electrons kept, either over less than 0.2 eV or, if that minimum is no hop away, by a way no higher than its lowest hop. Values are for the settled form unless they say otherwise. At charge 0 only forms with both H on metals were searched, and others may lie lower. At +2, which was searched less widely, the pair is H₂, or one H on metal with a hydroxyl near it. A formation energy has the Fermi level at the conduction edge, counts O from ½O₂ and H from ½H₂ at rest, and has Kumagai and Oba's correction for a charge's images. A level (q/q′) is the Fermi level at which those charges tie. Levels are counted from the same method's conduction edge in the perfect cell, with its atoms at rest, so a negative one is in the gap and a positive one in the band. That edge is at Γ, from a 2×2×2 mesh. Electrons that spread over more than a quarter of the atoms are the band's, and give no value. Atoms' shares and charges, lengths and harmonic wavenumbers are r²SCAN's. A free energy adds the ideal gas and three modes for each atom that comes or goes, and no other change in the film's vibrations or edges. To see whether the glass itself had relaxed, each full shell's form was undone, with any missing O put back in the best of up to 25 holes. A form one hop away wasn't, and may include such a gain. It's the end of one of the lowest few hops, and others may end lower. In, Ga and Zn count as bonded to O within 2.65, 2.35 and 2.5 Å, and to H within 2.45, 2.2 and 2.25. A bond to O is broken or made if it passes that by 0.15 Å on both sides. Coordinates are in Å from the O, the vacant site, the H or the middle of two H.", "film's_making": "The film is modelled by 7 cubic, periodic and stoichiometric cells of 180 atoms, with no surface and no hydrogen of their own. A learned potential cooled each from a melt, at 30 K/ps from 1,900 to 700 K, at no pressure. Most compositions were cooled more slowly, but those like this one then tend to crystallise. 5 more of this film's cells were dropped for beginning to crystallise. r²SCAN relaxed the cells to zero pressure, though a cube keeps a shear stress of about 1 GPa, and aged them: it put a vacancy (neutral, and +2) or a proton at each O, or a hydride beside each metal atom, relaxed, undid that and relaxed again, and kept any form that was over 0.04 eV lower with no O–O or metal–metal bond. A wider search can still find lower ones. A sputtered or ALD film isn't made so, and its structure may differ.", "known_errors": "At 34 sites r²SCAN's search was repeated with twice the effort and another seed. Of their 60 forms, 49 kept their energy within 0.05 eV. Seven came out lower, by up to 0.4 eV (about 30% of r²SCAN's gap), and four higher, by up to 0.75. Forms in five compositions were relaxed again in cells eight times as large, in r²SCAN at the lower cutoff and with no new search. Some bare vacancies then gave their electrons to the band, and fell by 0.4 to 1.5 eV (30% of r²SCAN's gap or more), so the small cell can hold forms that a film wouldn't. They were all three neutral ones whose filled level lay within 0.3 eV of the conduction edge, three of 13 from there to 0.7, and seven of nine at +1 within 0.6, but none of 13 deeper forms. With electrons kept at the defect, 39 levels moved by 0.05 eV (root mean square; 4% of that gap), and 81 formation energies by 0.06, but 20 others, in which more than five atoms move over 0.5 Å, by 0.18 (15%). At the same structures, 16 r²SCAN levels differed in VASP by 0.04 eV, and 40 formation energies by 0.07 (root mean squares; 3 and 5% of the gap). From each method's conduction edge, 29 levels lay on average 0.57 eV higher in r²SCAN than in the RPA with G₀W₀'s edge, and 0.40 higher in HSE06 (19 and 14% of G₀W₀'s gap). DD-PBE0's and HISS's differed from the RPA's by 2 and 5% of it (root mean squares), though their gaps are 17% wider.", "lab_check": "We found no measured thermodynamic level or formation energy of this defect in an amorphous film, so those and their trends with composition are unchecked. HSE06's gap of amorphous InGaZnO₄ is 21% under measured ones, and DD-PBE0's and HISS's are 8 to 9% over.", "cell": {"atoms": "In72 O108", "side_Å": 13.45, "film's_density_g/cm³": 6.77}, "site": "cell 6, site 162 (In4), an O that was chosen at random, apart from its cell's others", "that_O_in_the_perfect_film": {"its_metals_(and_how_many_O_each_has)": "In at 2.06 Å (5 O), In at 2.13 Å (6 O), In at 2.21 Å (5 O), In at 2.44 Å (6 O)", "Bader_charge_e": -1.27, "electron's_potential_energy_over_the_mean_at_O_eV": -0.27, "atoms_within_3.5_Å_xyz": "O 0.00 0.00 0.00; In 1.27 -0.73 -1.44; In -1.63 0.36 -1.33; In -1.08 -1.31 1.40; In 1.55 1.29 1.38; O 2.75 0.40 -0.26; O -2.45 -1.56 -0.34; O 0.86 -0.13 2.80; O -0.64 -0.85 -2.83; O 0.56 -2.56 1.57; O -2.33 2.05 -0.12; O -0.72 2.01 -2.40; O -2.10 0.20 2.43; O 0.00 2.31 2.27"}, "cell's_gap_eV": {"r²SCAN": 0.92, "HSE06": 1.88, "DD-PBE0": 2.5, "HISS": 2.83, "HSE06, relaxed": 1.95}, "calculated_static_permittivity_in_the_correction": 15.9, "charges": [{"charge": "+2", "starting_structures": "31, of which 1 went to another place or bonding", "hydrogen_is": "one H on metal and a hydroxyl", "hydrogen": [{"nearest_O_Å": 2.79, "its_metals": "In at 1.82 Å (4 O), In at 2.13 Å (5 O), In at 2.44 Å (4 O)", "other_H_Å": 2.58, "Bader_charge_e": -0.45}, {"nearest_O_Å": 0.989, "next_O_Å": 1.73, "between_those_O_Å": 2.58, "nearest_O's_metals": "In at 2.15 Å (5 O), In at 2.17 Å (5 O), In at 2.52 Å (6 O)", "other_H_Å": 2.58, "Bader_charge_e": 0.61}], "from_the_chosen_site_Å": 0.99, "film's_change": {"furthest_move": "O by 0.56 Å", "move_over_0.5_Å": "1 O", "bonds_broken": "3 In–O", "bonds_made": "1 In–O"}, "atoms_within_3.5_Å_xyz": "H 0.38 -0.84 -0.90; H -0.38 0.84 0.90; O 0.19 1.61 1.14; O -1.43 -0.36 1.56; In -0.85 -2.16 0.74; O -2.05 1.12 -0.96; In -1.29 -0.44 -2.14; In 2.24 0.92 0.91; O 1.51 -0.49 2.26; In 1.71 -1.34 -2.04; O -2.01 -2.27 -1.03; O 3.11 -0.19 -0.80; In -0.20 0.27 3.24; O 1.00 -3.02 0.87; O -0.32 1.26 -3.09; In -3.19 0.75 0.82", "H's_wavenumbers_cm⁻¹": [3254, 1405, 1161, 900, 824, 612], "formation_energy_eV": {"r²SCAN": 1.41, "HSE06": 1.36, "DD-PBE0": 1.92, "HISS": 2.26, "HSE06, relaxed": 1.38}, "of_which_the_images'_correction_in_r²SCAN_eV": 0.34, "to_add_for_a_free_energy_eV": {"for its O, against 0.2 bar of O₂": {"100 °C": -0.39}, "for its H, against 0.05 bar of H₂": {"100 °C": 0.74}, "note": "Those two gases can't be in equilibrium together. In H₂, water sets a far lower potential for O, which wasn't calculated."}}, {"charge": "+1", "starting_structures": "2, of which 2 gave electrons to the conduction band", "no_form": "r²SCAN found none here, and the hybrids weren't tried."}, {"charge": "0", "starting_structures": "39, of which 7 went to another place or bonding", "hydrogen_is": "two H on metals", "hydrogen": [{"nearest_O_Å": 2.749, "its_metals": "In at 1.87 Å (3 O), In at 2.04 Å (5 O), In at 2.41 Å (4 O)", "other_H_Å": 3.075, "Bader_charge_e": -0.48}, {"nearest_O_Å": 2.463, "its_metals": "In at 1.91 Å (5 O), In at 1.91 Å (3 O)", "other_H_Å": 3.075, "Bader_charge_e": -0.41}], "from_the_chosen_site_Å": 1.69, "film's_change": {"furthest_move": "O by 0.49 Å", "bonds_broken": "2 In–O", "bonds_made": "1 In–O"}, "atoms_within_3.5_Å_xyz": "In 0.23 0.25 -1.05; H -1.34 0.74 -0.15; H 1.34 -0.74 0.15; O 1.37 1.77 0.05; O -0.82 -1.40 1.78; O 0.64 -1.54 -2.07; In 2.96 0.19 0.54; In -2.58 -0.40 1.58; O 0.45 1.10 -2.96; O -0.28 1.13 3.00; In 0.40 2.72 1.76; O -1.66 -2.80 -0.52; In -2.93 1.21 -1.33; O 2.31 -0.41 2.53; O -2.01 0.09 -2.85", "H's_wavenumbers_cm⁻¹": [1354, 1261, 1150, 925, 697, 639], "formation_energy_eV": {"r²SCAN": 4.18, "HSE06": 3.95, "DD-PBE0": 3.96, "HISS": 4.16, "HSE06, relaxed": 3.93}, "a_lower_form_one_hop_away": {"hop": "from two H on metals to one H on metal and a hydroxyl", "barrier_in_r²SCAN_eV": 1.13, "formation_energy_eV": {"r²SCAN": 3.98, "HSE06": 3.75, "DD-PBE0": 3.75, "HISS": 4.18}}, "formation_energy_at_the_chosen_site,_before_it_settles_eV": {"r²SCAN": 4.46, "HSE06": 4.18, "DD-PBE0": 4.19, "HISS": 4.33, "HSE06, relaxed": 4.17}, "to_add_for_a_free_energy_eV": {"for its O, against 0.2 bar of O₂": {"100 °C": -0.39}, "for its H, against 0.05 bar of H₂": {"100 °C": 0.61, "250 °C": 0.85}, "note": "Those two gases can't be in equilibrium together. In H₂, water sets a far lower potential for O, which wasn't calculated."}}], "level_(+2/0)_from_the_conduction_edge_eV": {"r²SCAN": 1.39, "HSE06": 1.3, "DD-PBE0": 1.02, "HISS": 0.95, "HSE06, relaxed": 1.28}, "that_level_with_the_lower_forms_one_hop_away_eV": {"r²SCAN": 1.29, "HSE06": 1.19, "DD-PBE0": 0.92, "HISS": 0.96}, "stable_charge_at_the_conduction_edge,_before_any_hop": {"r²SCAN": "+2", "HSE06": "+2", "DD-PBE0": "+2", "HISS": "+2", "HSE06, relaxed": "+2"}, "those_methods_agree_on_it": true, "formation_energy_of_this_site's_vacancy_with_no_H,_before_any_settling_elsewhere,_by_charge_eV": {"0": {"r²SCAN": 3.31, "HSE06": 3.09, "DD-PBE0": 3.1, "HISS": 3.59}}, "energy_of_filling_it_from_H₂,_for_each_H,_with_electrons_at_the_conduction_edge_eV": {"from charge 0 to 0": {"r²SCAN": 0.58, "HSE06": 0.55, "DD-PBE0": 0.54, "HISS": 0.37}}, "notes": ["At charge 0, it settled outside the places or the bonding that were searched, and the values are for where it went."], "note_on_the_runs": "A run of rough relaxations has up to four, with the time of all and the steps of the longest.", "run_times": ["rough r²SCAN relaxations of a search, in our DFT code, 24 runs (180 to 181 atoms): 38 to 816 s each on 8 vCPUs (AMD EPYC).", "relaxations with a learned potential, and not DFT, 2 runs (181 atoms): 8 to 9 s each on one shared H100.", "r²SCAN relaxation and single point, in our DFT code, 5 runs (180 to 181 atoms): 338 to 390 s each on 8 vCPUs (AMD EPYC).", "single points in HSE06, DD-PBE0, HISS, with the search for lower states, in our DFT code, 4 runs (180 to 181 atoms): 39 to 61 s each on one H200.", "HSE06 relaxation and single point, in our DFT code, 4 runs (180 to 181 atoms): 21 to 29 s each on one H200.", "r²SCAN force constants by finite differences, in our DFT code, 3 runs (180 to 181 atoms): 352 to 1,020 s each on 8 vCPUs (AMD EPYC).", "the molecule O₂ in each method, in our DFT code (2 atoms): 53 s on one H200.", "the molecule H₂ in each method, in our DFT code (2 atoms): 69 s on one H200.", "r²SCAN relaxation and single point, in our DFT code (180 atoms): 14 s on one H200.", "single points in r²SCAN, HSE06, DD-PBE0, HISS, with the search for lower states, in our DFT code (180 atoms): 143 s on one H200.", "single points in HSE06, with the search for lower states, in our DFT code (180 atoms): 47 s on one H200."]}